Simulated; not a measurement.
{"formula": "ThRh3", "space_group": "Pm-3m", "property": "relaxed structure and ground state", "method": {"name": "revPBE", "program": "dft", "in_general": "The crystal is relaxed with density functional theory in a plane-wave PAW code, using revPBE, a GGA functional, with spin. DFT starts from a learned potential's guess (PET-MAD or PET-OMat) where that lies near the starting structure, and from the starting structure too where the guess goes far. A few collinear magnetic orders are tried wherever a moment survives, and the relaxation keeps the starting symmetry unless such an order lowers it. All this is at 0 K, for perfectly ordered crystals, without zero-point energy, spin–orbit coupling, a Hubbard U or long-range dispersion forces."}, "notes": ["Thorium has no stable isotope, so this crystal is radioactive."], "structure": {"cell": {"a": 4.146}, "sites": [["Th", "1a", 0, 0, 0], ["Rh", "3c", 0, 0.5, 0.5]], "relaxed_in": "revPBE", "starting_structure": "a measured one from the Crystallography Open Database", "before_relaxation": {"space_group": "Pm-3m", "cell": {"a": 4.146}, "sites": [["Th", "1a", 0, 0, 0], ["Rh", "3c", 0, 0.5, 0.5]]}}, "values": {"volume_Å3_per_atom": 17.82, "density_g_per_cm3": 12.6, "formation_energy_eV_per_atom": -0.705, "band_gap_eV": 0.0, "magnetic_order": "none"}, "measured": ["Measured at an unlisted temperature: a = 4.146 Å (Murabayashi and Kleykamp, Journal of the Less-Common Metals 39, 235, 1975; COD 1522560). The relaxed volume is the same."], "notes_on_the_results": {"notes": ["Relaxed ThRh₃: space group Pm-3m, 4 atoms in the primitive cell, 17.82 Å³ per atom, 12.60 g/cm³", "Neighbours: Th has 12 Rh at 2.93 Å [cuboctahedron]. Rh has 4 Th at 2.93 Å and 8 Rh at 2.93 Å [cuboctahedron].", "Formation energy: −0.705 eV per atom, from fcc Th (space group Fm-3m) and fcc Rh (space group Fm-3m).", "Magnetism: no moments. No lower state came from starting with parallel spins.", "Band gap (revPBE): none, so it is a metal. The density of states at the Fermi level, averaged over about 0.1 eV, is 0.87 per eV per atom."]}, "run_times": {"this_calculation": ["revPBE single point, 4 runs (4 atoms): from 4 s (128 k-points, spin-polarised) to 6 s (500 k-points, spin-polarised, light settings) on 4 vCPUs (AMD EPYC), summing to 19 s.", "revPBE relaxation, 2 runs (4 atoms): 5 s (9×9×9 k-mesh, 5 steps) and 16 s (3,456 k-points, 4 steps) on 4 vCPUs (AMD EPYC).", "revPBE single point with band energies (4 atoms, 686 k-points, bands at 118 k-points): 8 s on 4 vCPUs (AMD EPYC).", "Together these used 3.2 vCPU-minutes."]}}